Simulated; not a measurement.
{"material": "amorphous Sn₆₃Ge₂₇Zn₁₀ oxide", "nominal_atomic_percent": {"Ge": 9.31, "O": 65.52, "Sn": 21.72, "Zn": 3.45}, "how_its_cells_were_made": "The learned potential PET-MAD-S 1.6 cooled 6 melts of about 100 atoms (starting temperature 3300 to 3800 K) at 73 to 84 K/ps, with its pressure corrected to DFT's, to 45% of their starting temperature, and then to 300 K in a few ps. VASP, in r²SCAN+rVV10 without spin, then relaxed each glass's atoms and volume at 0 K. Springs kept the hot anions from pairing. So fast a quench leaves more disorder than a real glass has, and the composition may really crystallise or unmix.", "cell": "Number 6 of 6. One cell's values scatter about the glass's.", "atoms_in_the_cell": {"Ge": 9, "O": 66, "Sn": 22, "Zn": 4}, "structure": {"method": "A learned potential's quench, last relaxed in r²SCAN+rVV10 by our DFT code.", "cubic_cell_side_angstrom": 10.808, "positions_angstrom": {"Ge": [[8.08, 8.92, 7.67], [1.18, 3.43, 7.26], [8.96, 4.05, 2.59], [9.93, 6.61, 1.03], [0.74, 8.82, 3.82], [9.23, 7.31, 5.26], [6.31, 2.7, 0.77], [10.71, 8.18, 9.39], [3.64, 9.26, 8.57]], "O": [[3.72, 7.49, 8.72], [9.25, 8.16, 1.47], [3.62, 0.55, 4.71], [0.72, 1.28, 3.95], [2.62, 3.41, 1.39], [7.79, 10.69, 7.73], [5.14, 4.81, 8.27], [5.35, 2.75, 2.42], [1.07, 7.92, 8.18], [8.02, 2.81, 1.35], [7.98, 7.45, 4.09], [5.72, 1.59, 7.31], [3.7, 7.76, 4.26], [8.73, 5.4, 1.33], [2.37, 5.27, 3.58], [10.19, 3.78, 10.39], [7.67, 10.66, 3.77], [6.88, 7.76, 7.91], [5.29, 9.82, 9.27], [0.37, 5.05, 7.94], [2.9, 0.64, 2.05], [9.64, 0.55, 1.71], [6.25, 7.8, 2.13], [6.06, 9.61, 5.91], [3.85, 9.03, 0.7], [10.19, 6.6, 10.05], [8.88, 5.94, 6.34], [10.02, 9.64, 3.73], [9.74, 5.0, 3.96], [0.3, 0.09, 6.87], [5.07, 9.78, 3.16], [4.34, 3.87, 5.52], [3.44, 9.88, 6.97], [2.57, 10.31, 9.53], [7.08, 4.11, 5.89], [0.38, 9.19, 10.73], [7.68, 5.33, 8.83], [4.07, 6.36, 1.31], [1.82, 9.46, 5.01], [0.08, 7.31, 4.55], [2.19, 6.15, 6.14], [10.54, 3.15, 2.01], [9.16, 8.93, 9.11], [5.71, 4.43, 0.48], [1.71, 8.82, 2.34], [6.09, 6.95, 10.51], [3.89, 2.08, 9.13], [2.61, 5.57, 10.13], [9.19, 8.7, 6.34], [7.28, 4.61, 3.06], [8.85, 1.19, 5.79], [5.03, 5.3, 3.51], [6.87, 2.43, 9.86], [5.32, 6.59, 6.06], [9.11, 3.14, 7.53], [0.35, 3.64, 5.71], [0.66, 6.29, 1.72], [1.06, 1.16, 0.38], [2.45, 2.16, 6.61], [8.73, 2.71, 3.89], [9.37, 0.78, 9.71], [0.59, 2.27, 8.46], [5.43, 1.06, 0.65], [2.66, 4.21, 7.88], [7.35, 9.84, 0.89], [5.97, 1.67, 4.54]], "Sn": [[3.8, 5.88, 5.0], [5.95, 3.65, 4.26], [1.46, 2.08, 2.2], [4.27, 9.44, 5.12], [9.09, 3.88, 5.6], [9.69, 1.15, 7.75], [2.09, 6.19, 8.14], [7.85, 8.94, 2.79], [6.72, 5.85, 7.18], [6.92, 0.55, 5.88], [2.05, 10.06, 0.71], [9.47, 4.71, 8.89], [9.7, 2.07, 0.37], [2.36, 5.33, 1.54], [5.61, 1.04, 9.31], [4.63, 5.73, 9.99], [1.8, 0.54, 5.66], [9.46, 0.81, 3.75], [4.25, 3.07, 7.35], [4.76, 0.88, 2.88], [6.12, 5.83, 1.92], [5.79, 8.82, 0.28]], "Zn": [[0.79, 5.39, 4.61], [2.07, 1.51, 9.44], [3.78, 8.15, 2.42], [9.24, 9.96, 0.23]]}}, "density": {"method": "The volume that VASP's r²SCAN+rVV10 gave after the learned potential's quench.", "known_error": "It was 4% from the measured density (root mean square) in 45 oxide glasses and dense films.", "g_per_cm3": 6.03}, "thermal_conductivity": {"method": "Calculated by the harmonic theory of Allen and Feldman, in r²SCAN+rVV10 without spin, by our plane-wave PAW DFT code. That relaxed the cell's atoms again at its volume, to 0.003 eV/Å, and found its force constants by perturbation theory, at 500 eV and Γ. They were interpolated to 4×4×4 wavevectors, with the long-ranged forces of the Born charges. A mode's diffusivity sums its couplings to the others by the heat flux, and we gave that sum's delta function a Gaussian's standard deviation of 1.1 meV, which is four spacings of the lower half of the modes. The modes have Bose–Einstein statistics, and the structure is frozen at every temperature. Anharmonicity, the long free paths of sound waves, any electrons' heat and a film's interfaces are left out.", "known_error": "It usually reads low, and it failed its check on films. For about 55 bulk oxide glasses at room temperature, it gave a median 0.8 of the measured value, and 0.65 to 1.1 for eight in ten. About a quarter of those were measured as diffusivities, which we multiplied by our own heat capacities. For 19 oxide and nitride films the median was 0.8 too, but that range was 0.5 to 1.6, and it predicted the changes between one laboratory's films no better than assuming none. In–Zn and In–Ga–Zn oxides read 0.45 to 0.75, and no oxide of Hf or Zr could be checked. Other temperatures are nearly unchecked, and the cold values can be much lower still, as Si₃N₄'s was at 100 K.", "at_300_k_w_per_m_k": 0.774, "along_x_y_and_z_at_300_k_w_per_m_k": [0.749, 0.755, 0.818], "by_temperature_w_per_m_k": {"100 K": 0.432, "150 K": 0.572, "200 K": 0.665, "250 K": 0.729, "300 K": 0.774, "400 K": 0.829, "500 K": 0.86, "600 K": 0.878}}, "dielectric_response": {"method": "Perturbation theory in r²SCAN+rVV10 by our DFT code, on a shifted 2×2×2 mesh, with the ions' part from the harmonic modes at Γ. One soft mode can dominate that part in a cell.", "known_error": "These weren't themselves checked against measurements. In 356 oxide cells both constants were a median 2% above those of a method in VASP, whose static constant erred by about 25% against measured oxides. That one was 1.6 to 1.8 times too high for five of nine films with much La or Zr, and only 0.4 to 0.6 of the four highest measured constants, those of Nb₂O₅, SrTa₂O₆, LaLuO₃ and a bismuth borate.", "electronic_dielectric_constant": 4.1, "static_dielectric_constant": 13.9, "mean_born_charges_e": {"Ge": 3.64, "O": -2.01, "Sn": 4.12, "Zn": 2.3}}, "run_times": ["r²SCAN+rVV10 relaxation, perturbation theory with a field and Allen–Feldman sums in our DFT code (101 atoms): 662 s on 16 vCPUs (AMD EPYC)."]}